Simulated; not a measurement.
{"formula": "Mg13Ga3", "space_group": "Amm2", "property": "electric field gradients and quadrupole couplings", "method": {"name": "r²SCAN", "program": "dft", "known_error": "In our tests on 74 crystals, 83 quadrupole couplings of various elements lay typically 10% from the measured ones, and within 25% four times in five, though small ones can be far off."}, "notes": ["The gradients are for atoms at rest. Vzz is the tensor's principal value of largest size. A coupling is the size of eQVzz/h, for the isotope's tabulated quadrupole moment Q (Stone, IAEA, INDC(NDS)-0833, 2021). A site's number counts its element's sites in the structure's order."], "caution": "Some of these results are doubtful; see the notes after them.", "structure": {"cell": {"a": 6.37, "b": 9.749, "c": 10.97}, "sites": [["Mg", "2a", 0, 0, 0], ["Mg", "2a", 0, 0, 0.4931], ["Mg", "2b", 0.5, 0, 0.0145], ["Mg", "4c", 0.2577, 0, 0.7638], ["Mg", "4d", 0, 0.2434, 0.3298], ["Mg", "4e", 0.5, 0.1937, 0.338], ["Mg", "8f", 0.2512, 0.2447, 0.5855], ["Ga", "2b", 0.5, 0, 0.5422], ["Ga", "4c", 0.2119, 0, 0.2298]], "relaxed_in": "r²SCAN", "starting_structure": "a calculated one from the Alexandria database"}, "values": {"sites": {"Mg1": {"Vzz_1e21_V_per_m2": -0.58, "asymmetry": 0.74, "isotope": "25Mg", "quadrupole_coupling_size_MHz": 2.78, "highest_NQR_line_MHz": 0.768}, "Mg2": {"Vzz_1e21_V_per_m2": -1.01, "asymmetry": 0.17, "isotope": "25Mg", "quadrupole_coupling_size_MHz": 4.85, "highest_NQR_line_MHz": 1.45}, "Mg3": {"Vzz_1e21_V_per_m2": 0.3, "asymmetry": 0.78, "isotope": "25Mg", "quadrupole_coupling_size_MHz": 1.45, "highest_NQR_line_MHz": 0.398}, "Mg4": {"Vzz_1e21_V_per_m2": -0.52, "asymmetry": 0.59, "isotope": "25Mg", "quadrupole_coupling_size_MHz": 2.49, "highest_NQR_line_MHz": 0.704}, "Mg5": {"Vzz_1e21_V_per_m2": -0.37, "asymmetry": 0.39, "isotope": "25Mg", "quadrupole_coupling_size_MHz": 1.77, "highest_NQR_line_MHz": 0.517}, "Mg6": {"Vzz_1e21_V_per_m2": 0.27, "asymmetry": 0.78, "isotope": "25Mg", "quadrupole_coupling_size_MHz": 1.29, "highest_NQR_line_MHz": 0.353}, "Mg7": {"Vzz_1e21_V_per_m2": -0.2, "asymmetry": 0.78, "isotope": "25Mg", "quadrupole_coupling_size_MHz": 0.947, "highest_NQR_line_MHz": 0.26}, "Ga1": {"Vzz_1e21_V_per_m2": 1.6, "asymmetry": 0.86, "Vzz_axis": "along c", "isotope": "69Ga", "quadrupole_coupling_size_MHz": 6.63, "highest_NQR_line_MHz": 3.7}, "Ga2": {"Vzz_1e21_V_per_m2": 0.76, "asymmetry": 0.43, "Vzz_axis": "at 74° to its shortest bond (to Ga)", "isotope": "69Ga", "quadrupole_coupling_size_MHz": 3.13, "highest_NQR_line_MHz": 1.61}}}, "ground_state": {"method": "r²SCAN", "program": "dft", "energy_above_hull_meV_per_atom": 60, "magnetic_order": "none"}, "notes_on_the_results": {"notes": ["At Ga1, a coarser mesh of k-points changes the gradient by 20%.", "At Ga2, a coarser mesh of k-points changes the gradient by 9%.", "By Löwdin's projections, Ga1's p orbital along the axis of Vzz holds 1.14 electrons, and the two across it 1.23 each on average; Ga2's p orbital along the axis of Vzz holds 1.17 electrons, and the two across it 1.09 each on average. These counts move charge from anions to cations, so they compare only between sites with like neighbours, and to about 0.03 electron. In our tests an imbalance of under 0.2 electron followed the gradient poorly.", "At Mg1, Mg2, Mg3, Mg4, Mg5, Mg6 and Mg7, a coarser mesh of k-points may change the gradient by up to a quarter, or by 0.04 × 10²¹ V/m² where it is small.", "Where the asymmetry is near 1, Vzz's sign and axis say little."]}, "run_times": {"this_property": ["r²SCAN single point with electric field gradients, 2 runs (16 atoms): 19 s (250 k-points) and 30 s (588 k-points) on 16 vCPUs (AMD EPYC).", "r²SCAN single point (16 atoms, 250 k-points): 17 s on 16 vCPUs (AMD EPYC).", "Together these used 18 vCPU-minutes."]}}